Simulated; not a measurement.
{"formula": "Pd12AgSn3", "space_group": "P4/mmm", "property": "optical response and colour of a metal", "method": {"name": "r²SCAN", "program": "dft", "known_error": "In our tests on 21 metals, its reflectance near 633 nm missed the measured one by 4 percentage points in the median, but by 19 to 28 in copper, TiN and AuAl₂, and in an earlier test by 38 in VN."}, "notes": ["The spectrum is that of independent particles, without local fields or spin–orbit coupling. The free electrons' damping isn't calculated, but taken as 0.1 eV. The transitions between bands are smeared by 0.1 eV, and their lifetimes, which would smooth peaks and dips, are left out.", "A reflectance is a flat surface's at normal incidence, and the colour is that of its mirror reflection in daylight. They and ε are means over polarisations. The film is free-standing and has that mean ε, and the sunlight is AM1.5G. The sphere is far smaller than the wavelength, and a value for a range is a mean over photon energy.", "The lowest plasmon is taken as the first energy at which ε₁ rises through zero with an ε₂ under 2, or under 5 if that zero is sharp."], "values": {"unscreened_plasma_energy_of_free_electrons_eV": 2.99, "least_unscreened_plasma_energy_over_polarisations_eV": 2.65, "polarisation_of_plasmon_and_onset": "across c", "lowest_plasmon_eV": null, "interband_onset_eV": null, "reflectance_percent": {"450 nm": 60, "550 nm": 62, "633 nm": 64, "650 nm": 65}, "permittivity_at_633_nm": {"ε1": -8.9, "ε2": 23}, "interband_ε2": {"0.5 eV": 87, "0.75 eV": 56, "1 eV": 50, "1.25 eV": 44, "1.5 eV": 41, "2 eV": 22, "3 eV": 11, "5 eV": 5.6}, "plasmonic_quality_−ε1/ε2_at_633_nm": 0.39, "colour_CIELAB": {"L*": 83, "a*": -1, "b*": 2, "C*": 2}, "sunlight_absorbed_by_an_opaque_piece_percent": 35, "daylight_through_a_10_nm_film_percent": 20, "width_of_hyperbolic_range_eV": 0.0, "absorption_of_a_small_sphere_in_water_um2_per_um3": {"400 to 700 nm": 16, "700 to 1350 nm": 3.5}, "mean_interband_ε2_from_800_to_2500_nm": 51}, "structure": {"cell": {"a": 4.007, "c": 15.839}, "sites": [["Pd", "1a", 0, 0, 0], ["Pd", "1b", 0, 0, 0.5], ["Pd", "2g", 0, 0, 0.25], ["Pd", "4i", 0, 0.5, 0.1249], ["Pd", "4i", 0, 0.5, 0.374], ["Ag", "1c", 0.5, 0.5, 0], ["Sn", "1d", 0.5, 0.5, 0.5], ["Sn", "2h", 0.5, 0.5, 0.2458]], "relaxed_in": "r²SCAN", "starting_structure": "a calculated one from the Alexandria database"}, "ground_state": {"method": "r²SCAN", "program": "dft", "energy_above_hull_meV_per_atom": 23, "magnetic_order": "none"}, "notes_on_the_results": {"notes": ["The free electrons' plasma energy is 2.99 eV (3.1 across c and 2.7 along c). The plasmon is given for light polarised across c, where the crystal conducts best. That polarisation's ε₁ first rises through zero at 0.68 eV, but with an ε₂ of 61 that is too damped to count as a plasmon. That polarisation has no plasmon up to 24 eV.", "For light polarised across c, the ε₂ of the transitions between bands is already over 1 at 0.3 eV, the lowest energy that is looked at, so no onset is given.", "The absorption of a small sphere of it in water has no strong, clear peak between 0.5 and 5 eV, but rises to 84 μm² per μm³ by 5 eV. The sphere's plasmon needs ε₁ near −3.5 and a small ε₂.", "From 1.12 eV to 1.31 eV, ε₁ is negative for one polarisation and positive for another, and that is the widest of several such stretches. But to count as hyperbolic it has to be larger in size than ε₂ in both, and no such range is 0.05 eV wide. Within that stretch it comes nearest at 1.27 eV, where ε is 1.6 + 44i across c and −2.1 + 47i along c."]}, "run_times": {"this_property": ["r²SCAN single point with independent-particle optics (16 atoms, 256 k-points, 128-point k-mesh for the optics, 277 bands, k·p interpolation between the k-points): 9.1 min on 4 vCPUs (Intel Xeon)."]}}